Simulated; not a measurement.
{"formula": "Ag5Br5Cl2", "space_group": "P-1", "property": "relaxed structure and formation energy", "method": {"name": "r²SCAN+rVV10", "program": "dft"}, "notes": ["DFT took every step of the relaxation. No distortion of lower symmetry was looked for, except any that an order of spins or orbitals brings, so the crystal may be unstable against one.", "The hull is built from a list of measured and predicted phases of these elements, in the same method. Most of those were relaxed by a learned potential and then loosely by DFT, which in a few left the potential's cell as it was.", "In our tests the cohesive energies of 22 transition metals missed by 0.4 eV per atom on average, and a compound carries its elements' errors in proportion.", "The states at the Fermi level are averaged over about 0.1 eV.", "A label such as Ag1 counts that element's sites, in the structure's order.", "The formation energy is relative to fcc Ag, solid Br₂ and Cl₂ molecules.", "Without a U, r²SCAN+rVV10 can turn an insulating oxide or halide with moments into a metal.", "r²SCAN+rVV10 can give a metal moments that are too large, or that the real one lacks, and can choose the wrong order."], "caution": "Some of these results are doubtful; see the notes after them.", "structure": {"cell": {"a": 3.827, "b": 6.75, "c": 12.22, "alpha": 78.82, "beta": 88.1, "gamma": 71.23}, "sites": [["Ag", "1a", 0, 0, 0], ["Ag", "2i", 0.0321, 0.4003, 0.254], ["Ag", "2i", 0.3619, 0.7983, 0.4138], ["Br", "1g", 0, 0.5, 0.5], ["Br", "2i", 0.2898, 0.898, 0.6453], ["Br", "2i", 0.3441, 0.2309, 0.065], ["Cl", "2i", 0.6235, 0.3272, 0.7825]], "relaxed_in": "r²SCAN+rVV10", "before_relaxation": {"source": "a calculated one from the Alexandria database", "space_group": "P-1", "cell": {"a": 3.88, "b": 6.919, "c": 13.226, "alpha": 79.56, "beta": 81.85, "gamma": 73.72}, "sites": [["Ag", "1a", 0, 0, 0], ["Ag", "2i", 0.1845, 0.3494, 0.2719], ["Ag", "2i", 0.4076, 0.7739, 0.4076], ["Br", "1g", 0, 0.5, 0.5], ["Br", "2i", 0.2148, 0.9343, 0.6409], ["Br", "2i", 0.3617, 0.2035, 0.0742], ["Cl", "2i", 0.4231, 0.3977, 0.7672]]}}, "values": {"formation_energy_eV_per_atom": -0.439, "energy_above_hull_meV_per_atom": 25, "cohesive_energy_eV_per_atom": 2.6, "band_gap_eV": 0.0, "states_at_fermi_level_per_eV_per_atom": 0.4, "unenhanced_sommerfeld_coefficient_mJ_per_K2_per_mol_of_atoms": 0.95, "density_g_per_cm3": 5.72, "volume_Å3_per_atom": 24.42, "magnetic_order": "ferromagnetic", "kind_of_order_is_decided_in_this_method": false, "net_moment_μB_per_formula_unit": 0.98, "dimensions_of_bonding": 3, "is_polar": false, "nearest_neighbours_Å": {"Ag–Cl": 2.55, "Ag–Br": 2.58}, "neighbours": {"Ag1": "4 Br (2 at 2.58 and 2 at 2.68 Å) and 2 Cl at 3.15 Å [AgBr₄Cl₂ octahedron, uneven bonds, angles 75 to 105°]", "Ag2": "2 Cl at 2.55 and 2.58 Å and 4 Br at 2.76 to 3.20 Å [AgCl₂Br₄ octahedron, uneven bonds, angles 78 to 114°]", "Ag3": "5 Br at 2.68 to 3.02 Å and 1 Cl at 2.69 Å [AgBr₅Cl octahedron, uneven bonds, angles 84 to 99°]", "Br1": "6 Ag (2 at 2.70, 2 at 2.82 and 2 at 3.20 Å)", "Br2": "5 Ag at 2.68 to 3.02 Å", "Br3": "3 Ag (1 at 2.58, 1 at 2.68 and 1 at 2.83 Å)", "Cl": "4 Ag (3 at 2.55 to 2.69 and 1 at 3.15 Å)"}, "shortest_distances_of_other_pairs_Å": {"Ag–Ag": 3.83}, "lowest_mixture_of_other_formulas": [{"formula": "Ag3Br2Cl2", "space_group": "P-1", "share_of_atoms": 0.583, "formation_energy_eV_per_atom": -0.531, "structure_is_from": "OQMD"}, {"formula": "Ag3Br4", "space_group": "C2/m", "share_of_atoms": 0.389, "formation_energy_eV_per_atom": -0.397, "structure_is_by_analogy": true}, {"formula": "Br2", "share_of_atoms": 0.028}], "energy_above_that_mixture_meV_per_atom": 25}, "notes_on_the_results": {"notes": ["Another state ties with parallel spins, which are shown by convention.", "The crystal's relaxation moved far from the starting structure.", "Through its 4 Br and 2 Cl, Ag1 shares edges with 2 Ag, and corners with 10 Ag (Ag–Br/Cl–Ag 106 to 139°). Through its 4 Br and 2 Cl, Ag2 shares edges with 7 Ag, and corners with 7 Ag (Ag–Br/Cl–Ag 106 to 180°). Through its 5 Br and 1 Cl, Ag3 shares edges with 10 Ag, and corners with 5 Ag (Ag–Cl/Br–Ag 121 to 180°).", "No other structure of this formula was found to lie lower.", "The magnetic order is undecided, since the lowest states are too close to rank with confidence."], "on_the_method": {"known_error": "On compounds with a large volume per atom in our tests, it missed measured formation enthalpies by 0.06 eV per atom and volumes by 1.7% on average. Its competing phases and elements may have used any of our builds. Put on one zero, their energies agreed within 0.13 meV per atom in nine of ten, but about one magnetic run in fifty ended in another state."}}, "run_times": {"relaxation_and_ground_state": ["The learned potential PET-MAD, first guess at the structure, which DFT may not use (12 atoms): 11 s on 4 vCPUs (AMD EPYC).", "r²SCAN+rVV10 single point, 48 runs: from 4 s (12 atoms, 80 k-points, light settings) to 2.3 min (48 atoms, 96 k-points, spin-polarised) on 16 vCPUs, summing to 19 min.", "r²SCAN+rVV10 relaxation, 7 runs (spin-polarised): from 12 s (12 atoms, 48 k-points, 2 steps) to 6.6 min (48 atoms, 96 k-points, 5 steps) on 16 vCPUs, summing to 18 min.", "r²SCAN+rVV10 single point with band energies (12 atoms, 384 k-points, bands at 474 k-points, spin-polarised): 64 s on 16 vCPUs (AMD EPYC).", "Together these used 10 vCPU-hours."]}}